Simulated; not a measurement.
{"formula": "BaPd3Rh4O12", "space_group": "Im-3", "property": "electric field gradients and quadrupole couplings", "method": {"name": "r²SCAN", "program": "dft", "known_error": "In our tests on 74 crystals, none a known magnet or with a U, 83 quadrupole couplings lay typically 10% from the measured ones, but small ones can be far off, and in four salts with nearly degenerate d orbitals Fe's Mössbauer splittings were mostly 1.6 to 3 times too large."}, "notes": ["The gradients are for atoms at rest. Vzz is the tensor's principal value of largest size. A coupling is the size of eQVzz/h, for the isotope's tabulated quadrupole moment Q (Stone, IAEA, INDC(NDS)-0833, 2021).", "The gradients are those of the magnetic state, whose order, uneven filling of the orbitals or slight distortion can give a site a gradient or an asymmetry that the structure's symmetry forbids. Where it makes a site's atoms differ, the largest is given. An NQR line leaves out the hyperfine field of that order, which would split it.", "The remaining notes are on the crystal's structure and ground state.", "Without a U, r²SCAN can turn an insulating oxide or halide with moments into a metal.", "r²SCAN can give a metal moments that are too large, or that the real one lacks, and can choose the wrong order."], "caution": "Some of these results are doubtful; see the notes after them.", "structure": {"cell": {"a": 7.6}, "sites": [["Ba", "2a", 0, 0, 0], ["Pd", "6b", 0, 0.5, 0.5], ["Rh", "8c", 0.25, 0.25, 0.25], ["O", "24g", 0, 0.1812, 0.3115]], "relaxed_in": "r²SCAN", "starting_structure": "a calculated one from the Alexandria database"}, "values": {"sites": {"Ba": {"Vzz_1e21_V_per_m2": 0.0}, "Pd": {"Vzz_1e21_V_per_m2": null}, "Rh": {"Vzz_1e21_V_per_m2": 3.44, "asymmetry": 0.0}, "O": {"Vzz_1e21_V_per_m2": -10.5, "asymmetry": 0.47, "Vzz_axis": "along ⟨110⟩", "isotope": "17O", "quadrupole_coupling_size_MHz": 6.48, "highest_NQR_line_MHz": 1.87}}}, "ground_state": {"method": "r²SCAN", "program": "dft", "energy_above_hull_meV_per_atom": 60, "magnetic_order": "ferromagnetic"}, "notes_on_the_results": {"notes": ["In 10²¹ V/m², Vzz comes out as −15.8 (asymmetry 0.45) at Pd. That isn't given as a value, since it's what is left of large parts that cancel, on which our codes have disagreed.", "By Löwdin's projections, O's p orbital along the axis of Vzz holds 1.77 electrons, and the two across it 1.55 each on average. These counts move charge from anions to cations, so they compare only between sites with like neighbours, and to about 0.03 electron. In our tests such counts followed large changes of a gradient, but not always those of about 10%.", "At Rh, a coarser mesh of k-points may change the gradient by up to a quarter, or by 0.04 × 10²¹ V/m² where it is small."]}, "run_times": {"this_property": ["r²SCAN single point with electric field gradients, 2 runs (20 atoms, spin-polarised): 49 s (8×8×8 k-mesh) and 55 s (864 k-points) on 16 vCPUs (Intel Xeon).", "r²SCAN single point (20 atoms, 8×8×8 k-mesh, spin-polarised): 41 s on 16 vCPUs (Intel Xeon).", "Together these used 39 vCPU-minutes."]}}